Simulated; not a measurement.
{"material": "amorphous Zr₂Al₂O₇", "nominal_atomic_percent": {"Al": 18.18, "O": 63.64, "Zr": 18.18}, "how_its_cells_were_made": "The learned potential PET-MAD-S 1.6 cooled 6 melts of about 99 atoms (starting temperature 3500 to 3900 K) at 78 to 86 K/ps, with its pressure corrected to DFT's, to 45% of their starting temperature, and then to 300 K in a few ps. VASP, in r²SCAN+rVV10 without spin, then relaxed each glass's atoms and volume at 0 K. Springs kept the hot anions from pairing. So fast a quench leaves more disorder than a real glass has, and the composition may really crystallise or unmix.", "cell": "Number 5 of 6. One cell's values scatter about the glass's.", "atoms_in_the_cell": {"Al": 18, "O": 63, "Zr": 18}, "structure": {"method": "A learned potential's quench, last relaxed in r²SCAN+rVV10 by our DFT code.", "cubic_cell_side_angstrom": 10.503, "positions_angstrom": {"Al": [[2.35, 10.32, 1.35], [5.74, 4.25, 2.34], [0.68, 1.14, 7.71], [8.4, 3.63, 3.67], [3.33, 5.67, 1.33], [5.93, 6.44, 7.12], [4.53, 6.06, 4.35], [3.49, 1.15, 9.29], [1.34, 9.51, 4.86], [6.06, 6.5, 10.3], [2.92, 8.27, 3.05], [1.58, 6.69, 7.37], [4.3, 2.93, 4.7], [5.26, 9.22, 1.47], [3.87, 6.42, 8.84], [0.43, 6.96, 4.98], [3.45, 0.44, 4.19], [2.97, 2.67, 1.65]], "O": [[2.88, 3.35, 5.79], [1.21, 5.67, 5.87], [5.43, 3.22, 6.16], [1.28, 2.99, 1.07], [7.18, 4.83, 3.54], [1.47, 8.2, 6.12], [1.72, 5.59, 0.65], [9.77, 0.03, 7.61], [4.95, 1.19, 4.8], [5.92, 7.08, 3.97], [0.07, 2.11, 3.71], [8.09, 2.13, 6.62], [4.24, 6.41, 0.05], [7.58, 10.33, 5.55], [9.29, 4.1, 5.15], [7.85, 1.99, 3.78], [4.46, 6.28, 6.07], [7.79, 3.14, 8.99], [9.85, 4.97, 10.48], [10.12, 9.82, 4.8], [6.41, 5.3, 1.08], [7.99, 10.35, 10.43], [9.43, 7.3, 5.92], [1.2, 8.03, 3.63], [5.11, 9.8, 6.52], [2.14, 10.22, 3.16], [2.15, 0.4, 8.26], [6.55, 2.84, 1.59], [6.91, 7.84, 6.22], [7.06, 0.29, 8.11], [3.25, 2.1, 3.33], [0.26, 7.08, 8.49], [8.77, 2.07, 0.58], [0.68, 10.47, 1.02], [0.06, 2.09, 9.08], [7.3, 5.45, 6.51], [5.65, 0.14, 0.5], [9.78, 6.44, 3.62], [3.49, 8.93, 1.46], [2.92, 7.67, 8.1], [9.23, 3.94, 2.15], [8.98, 0.09, 2.46], [4.02, 4.05, 1.45], [7.65, 5.86, 9.58], [3.46, 6.57, 2.91], [6.1, 9.97, 2.83], [4.74, 4.39, 3.83], [5.11, 5.14, 8.32], [2.45, 0.12, 5.65], [8.01, 8.33, 3.74], [0.35, 2.01, 6.22], [3.2, 1.18, 0.63], [4.0, 9.05, 4.21], [9.84, 7.47, 1.18], [5.59, 7.45, 8.63], [8.19, 8.37, 8.65], [1.32, 4.59, 3.34], [2.45, 5.27, 8.32], [4.25, 9.95, 9.05], [10.33, 4.4, 7.88], [4.73, 1.82, 8.13], [6.27, 8.1, 0.57], [2.73, 2.87, 9.09]], "Zr": [[3.28, 9.46, 7.27], [6.04, 9.05, 4.7], [9.63, 8.75, 2.78], [7.84, 6.44, 4.65], [6.08, 1.3, 6.58], [6.26, 9.42, 9.35], [9.33, 7.04, 9.73], [7.93, 4.08, 0.32], [0.98, 3.71, 5.08], [10.38, 1.68, 1.74], [0.15, 5.42, 1.96], [8.53, 4.04, 7.2], [9.22, 1.18, 5.07], [3.96, 3.69, 7.57], [8.64, 1.2, 9.1], [1.06, 4.04, 9.47], [8.66, 8.92, 6.79], [7.19, 0.89, 1.68]]}}, "density": {"method": "The volume that VASP's r²SCAN+rVV10 gave after the learned potential's quench.", "known_error": "It was 4% from the measured density (root mean square) in 45 oxide glasses and dense films.", "g_per_cm3": 4.49}, "thermal_conductivity": {"method": "Calculated by the harmonic theory of Allen and Feldman, in r²SCAN+rVV10 without spin, by our plane-wave PAW DFT code. That relaxed the cell's atoms again at its volume, to 0.003 eV/Å, and found its force constants by perturbation theory, at 500 eV and Γ. They were interpolated to 4×4×4 wavevectors, with the long-ranged forces of the Born charges. A mode's diffusivity sums its couplings to the others by the heat flux, and we gave that sum's delta function a Gaussian's standard deviation of 1.4 meV, which is four spacings of the lower half of the modes. The modes have Bose–Einstein statistics, and the structure is frozen at every temperature. Anharmonicity, the long free paths of sound waves, any electrons' heat and a film's interfaces are left out.", "known_error": "It usually reads low, and it failed its check on films. For about 55 bulk oxide glasses at room temperature, it gave a median 0.8 of the measured value, and 0.65 to 1.1 for eight in ten. About a quarter of those were measured as diffusivities, which we multiplied by our own heat capacities. For 19 oxide and nitride films the median was 0.8 too, but that range was 0.5 to 1.6, and it predicted the changes between one laboratory's films no better than assuming none. In–Zn and In–Ga–Zn oxides read 0.45 to 0.75, and no oxide of Hf or Zr could be checked. Other temperatures are nearly unchecked, and the cold values can be much lower still, as Si₃N₄'s was at 100 K.", "at_300_k_w_per_m_k": 1.08, "along_x_y_and_z_at_300_k_w_per_m_k": [1.06, 1.12, 1.07], "by_temperature_w_per_m_k": {"100 K": 0.463, "150 K": 0.689, "200 K": 0.862, "250 K": 0.989, "300 K": 1.08, "400 K": 1.2, "500 K": 1.27, "600 K": 1.31}}, "dielectric_response": {"method": "Perturbation theory in r²SCAN+rVV10 by our DFT code, on a shifted 2×2×2 mesh, with the ions' part from the harmonic modes at Γ. One soft mode can dominate that part in a cell.", "known_error": "These weren't themselves checked against measurements. In 356 oxide cells both constants were a median 2% above those of a method in VASP, whose static constant erred by about 25% against measured oxides. That one was 1.6 to 1.8 times too high for five of nine films with much La or Zr, and only 0.4 to 0.6 of the four highest measured constants, those of Nb₂O₅, SrTa₂O₆, LaLuO₃ and a bismuth borate.", "electronic_dielectric_constant": 3.82, "static_dielectric_constant": 14.9, "mean_born_charges_e": {"Al": 2.94, "O": -2.21, "Zr": 4.8}}, "run_times": ["r²SCAN+rVV10 relaxation, perturbation theory with a field and Allen–Feldman sums in our DFT code (99 atoms): 388 s on 16 vCPUs (AMD EPYC)."]}